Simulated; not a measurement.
{"formula": "CrTeBr", "space_group": "P3m1", "property": "Bader charges", "method": {"name": "r²SCAN+rVV10, with Bader's analysis of the density", "program": "our DFT code", "known_error": "In our tests on over 100 crystals, our DFT code's and VASP's mean charges of an element differed by 0.01 e in the median, and by about 0.3 e at most, in perchlorates, where our DFT code's match a calculation with all the electrons."}, "notes": ["A Bader charge is not an oxidation state: in a salt it's usually smaller, and in an alloy it also counts how the atoms share the space.", "Our own script averages the atoms' charges, and gives any maximum of the density on a bond between two like atoms of a non-metal or metalloid to those atoms.", "The values leave out spin–orbit coupling.", "The remaining notes are on the crystal's structure and ground state.", "Without a U, the gap in r²SCAN+rVV10 of a compound with moments on an open d shell can be several times too narrow.", "With spin–orbit coupling a gap in r²SCAN+rVV10 is usually too narrow, so it needn't be nearer the real one than the gap without.", "r²SCAN+rVV10 can choose the wrong magnetic order, or give one to a crystal that really has none."], "caution": "The crystal's structure or ground state is in some doubt; see the notes after the results.", "structure": {"cell": {"a": 3.771, "c": 6.477}, "sites": [["Cr", "1a", 0, 0, 0], ["Te", "1b", "1/3", "2/3", 0.24], ["Br", "1c", "2/3", "1/3", 0.7663]], "relaxed_in": "r²SCAN+rVV10", "starting_structure": "a calculated one from the Alexandria database"}, "values": {"mean_charges_e": {"Cr": 1.12, "Te": -0.51, "Br": -0.62}, "mean_basin_volumes_Å3": {"Cr": 11.7, "Te": 36.3, "Br": 31.7}}, "ground_state": {"method": "r²SCAN+rVV10", "program": "our DFT code", "energy_above_hull_meV_per_atom": 0, "magnetic_order": "ferromagnetic", "kind_of_order_is_decided_in_this_method": false}, "notes_on_the_results": {"notes": ["The remaining notes are on the crystal's structure and ground state.", "The magnetic order is undecided, since the lowest states are too close to rank with confidence.", "The gap depends on the order: in r²SCAN+rVV10 and on the same k-points, another state, with opposed spins and no net moment, has a gap that is 0.24 eV wider."]}, "run_times": {"this_property": ["Our DFT code, r²SCAN+rVV10 single point with Bader charges (3 atoms, 576 k-points, spin-polarised): 40 s on 4 vCPUs (Intel Xeon)."]}}